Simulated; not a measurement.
{"formula": "Rb2KZnCl5", "space_group": "I4/mcm", "property": "Bader charges", "method": {"name": "r²SCAN+rVV10, with Bader's analysis of the density", "program": "our DFT code", "known_error": "In our tests on over 100 crystals, our DFT code's and VASP's mean charges of an element differed by 0.01 e in the median, and by about 0.3 e at most, in perchlorates, where our DFT code's match a calculation with all the electrons."}, "notes": ["Sites are numbered by element in the order of the structure's list, and are given only where an element's atoms differ by 0.05 e or more.", "A Bader charge is not an oxidation state: in a salt it's usually smaller, and in an alloy it also counts how the atoms share the space.", "Our own script averages the atoms' charges, and gives any maximum of the density on a bond between two like atoms of a non-metal or metalloid to those atoms.", "The remaining notes are on the crystal's structure and ground state.", "The gap of a halide in r²SCAN+rVV10 is typically 25 to 35% too narrow, by our tests."], "structure": {"cell": {"a": 8.577, "c": 14.032}, "sites": [["Rb", "8h", 0.1575, 0.6575, 0], ["K", "4a", 0, 0, 0.25], ["Zn", "4b", 0, 0.5, 0.25], ["Cl", "4c", 0, 0, 0], ["Cl", "16l", 0.149, 0.649, 0.3457]], "relaxed_in": "r²SCAN+rVV10", "starting_structure": "a calculated one from the Alexandria database"}, "values": {"mean_charges_e": {"Rb": 0.85, "K": 0.9, "Zn": 1.15, "Cl": -0.75}, "charges_of_unlike_sites_e": {"Cl1": -0.85, "Cl2": -0.73}, "mean_basin_volumes_Å3": {"Rb": 26.0, "K": 23.8, "Zn": 12.2, "Cl": 34.0}}, "ground_state": {"method": "r²SCAN+rVV10", "program": "our DFT code", "energy_above_hull_meV_per_atom": 20, "magnetic_order": "none"}, "run_times": {"this_property": ["Our DFT code, r²SCAN+rVV10 single point with Bader charges (18 atoms, 75 k-points): 52 s on 4 vCPUs (Intel Xeon)."]}}